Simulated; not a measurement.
{"formula": "CaPtO3", "space_group": "Cmcm", "property": "relaxed structure and ground state", "method": {"name": "r²SCAN", "program": "dft", "spin_orbit_shift_from": {"band gap": "r²SCAN+SOC", "formation energy": "r²SCAN+SOC"}, "in_general": "The crystal is relaxed with density functional theory in a plane-wave PAW code, using r²SCAN, a meta-GGA functional, with spin. DFT starts from a learned potential's guess (PET-MAD or PET-OMat) where that lies near the starting structure, and from the starting structure too where the guess goes far. A few collinear magnetic orders are tried wherever a moment survives, and the relaxation keeps the starting symmetry unless such an order lowers it. All this is at 0 K, for perfectly ordered crystals, without zero-point energy, spin–orbit coupling, a Hubbard U or long-range dispersion forces."}, "structure": {"cell": {"a": 3.142, "b": 9.892, "c": 7.35}, "sites": [["Ca", "4c", 0, 0.2496, 0.25], ["Pt", "4a", 0, 0, 0], ["O", "4c", 0, 0.9168, 0.25], ["O", "8f", 0, 0.372, 0.5473]], "relaxed_in": "r²SCAN", "starting_structure": "a measured one from the Crystallography Open Database", "before_relaxation": {"space_group": "Cmcm", "cell": {"a": 3.126, "b": 9.92, "c": 7.351}, "sites": [["Ca", "4c", 0, 0.25, 0.25], ["Pt", "4a", 0, 0, 0], ["O", "4c", 0, 0.9253, 0.25], ["O", "8f", 0, 0.377, 0.5451]]}}, "values": {"volume_Å3_per_atom": 11.42, "density_g_per_cm3": 8.23, "formation_energy_eV_per_atom": -1.793, "cohesive_energy_eV_per_atom": 5.05, "band_gap_eV": 1.67, "least_direct_gap_eV": 1.77, "formation_energy_with_spin_orbit_eV_per_atom": -1.811, "band_gap_with_spin_orbit_eV": 1.71, "magnetic_order": "none"}, "measured": ["Measured at an unlisted temperature: a = 3.126 Å, b = 9.920 Å and c = 7.351 Å (Ohgushi et al., Physics and Chemistry of Minerals, 2008; COD 9010961). That crystal was made under high pressure. The relaxed volume is 0.2% larger. In the measured cell, the relaxed fractional coordinates put every atom within 0.09 Å of its measured place."], "notes_on_the_results": {"notes": ["Relaxed CaPtO₃: space group Cmcm, 10 atoms in the primitive cell, 11.42 Å³ per atom, 8.23 g/cm³", "Neighbours: Ca has 8 O (2 at 2.28, 4 at 2.48 and 2 at 2.50 Å) [1 more O at 3.29 Å]. Pt has 6 O (2 at 2.01 and 4 at 2.05 Å) [PtO₆ octahedron, angles 80 to 100°]. O1 has 2 Pt at 2.01 Å (132° apart) and 2 Ca at 2.28 Å. O2 has 2 Pt at 2.05 Å (100° apart) and 3 Ca (2 at 2.48 and 1 at 2.50 Å). The shortest Ca–Pt distance is 3.08 Å, Ca–Ca 3.14 Å and Pt–Pt 3.14 Å.", "Formation energy: −1.793 eV per atom, from fcc Ca (space group Fm-3m), fcc Pt (space group Fm-3m) and O₂ molecules.", "Magnetism: no moments survive from a start with parallel spins.", "Band gap (r²SCAN): 1.67 eV, indirect, from a point near k = (0.45, 1, 0) to a point near k = (0.34, 1, 0.3). The least direct gap is 1.77 eV, at a point near k = (0.37, 1, 0). Here k is in the reciprocal axes of the conventional cell.", "Band gap in r²SCAN, with spin–orbit coupling: 1.71 eV, against 1.67 eV without it. With it the least direct gap is 1.78 eV.", "In r²SCAN the coupling lowers the formation energy by 0.018 eV per atom, to −1.811."]}, "run_times": {"this_calculation": ["r²SCAN single point, 3 runs (10 atoms): from 6 s (81 k-points) to 12 s (400 k-points) on 4 vCPUs (AMD EPYC), summing to 29 s.", "r²SCAN relaxation (10 atoms, 96 k-points, 6 steps): 10 s on 4 vCPUs (AMD EPYC).", "r²SCAN single point with band energies, 2 runs (10 atoms, 96 k-points): 10 s (bands at 31 k-points) and 13 s (bands at 101 k-points) on 4 vCPUs (AMD EPYC).", "r²SCAN+SOC single point with band energies (10 atoms, 81 k-points, bands at 14 k-points): 17 s on 4 vCPUs (AMD EPYC).", "Together these used 5.3 vCPU-minutes."]}}